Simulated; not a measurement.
{"formula": "PrRu2Ge2", "space_group": "I4/mmm", "property": "plasma frequency and Fermi velocity", "method": {"name": "r²SCAN", "program": "Our DFT code and BoltzTraP2 26.3.1", "known_error": "In our tests on 28 metals, its plasma frequencies missed the measured ones by 13% in the median and were mostly too high, most of all in the magnets Fe and FeSn, at 1.7 and 2.6 times the measured."}, "notes": ["BoltzTraP2 interpolated the bands from 180 irreducible k-points. The sums over the Fermi surface are at 300 K, without spin–orbit coupling. The plasma frequency is Drude's, unscreened. All electrons are taken to have one mean free path λ, which isn't calculated. Correlations that make electrons heavier are left out.", "The remaining notes are on the crystal's structure and ground state.", "Pr is calculated as trivalent, with its 4f electrons held in the core, so their moment and levels are left out. Its PAW file is pslibrary's, regenerated with an added f projector that was set by agreement with VASP."], "values": {"plasma_frequency_eV": 4.45, "rms_fermi_velocity_1e5_m_per_s": 5.9, "resistivity_times_mean_free_path_1e-16_ohm_m2": 15.4, "lowest_plasma_frequency_eV": 3.63, "highest_plasma_frequency_eV": 5.74, "resistivity_times_mean_free_path_along_best_axis_1e-16_ohm_m2": 10.0, "resistivity_times_mean_free_path_along_worst_axis_1e-16_ohm_m2": 21.1}, "structure": {"cell": {"a": 4.285, "c": 10.066}, "sites": [["Pr", "2a", 0, 0, 0], ["Ru", "4d", 0, 0.5, 0.25], ["Ge", "4e", 0, 0, 0.3648]], "relaxed_in": "r²SCAN", "starting_structure": "a calculated one from the Materials Project"}, "ground_state": {"method": "r²SCAN", "program": "our DFT code", "energy_above_hull_meV_per_atom": 0, "magnetic_order_without_4f_moments": "none"}, "notes_on_the_results": {"notes": ["The plasma frequency is 3.63 eV in the ab plane and 5.74 along c, with a root mean square of 4.45. On their own k-mesh, these sums have 0.40 states per eV and atom at the Fermi level.", "The resistivity times λ is 21.1 × 10⁻¹⁶ Ω m² in the ab plane and 10.0 along c, with a harmonic mean of 15.4."]}, "run_times": {"this_property": ["Our DFT code, r²SCAN single point with band energies, 3 runs (5 atoms, 512 k-points): from 8 s (bands at 89 k-points) to 15 s (bands at 320 k-points) on 4 vCPUs (AMD EPYC), summing to 37 s.", "BoltzTraP2, band interpolation and Boltzmann transport, 2 runs (5 atoms, 5 bands): 5 s (180 irreducible k-points) and 6 s (89 irreducible k-points) on 4 vCPUs (AMD EPYC).", "Together these used 3.2 vCPU-minutes."]}}